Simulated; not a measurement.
{"step": "AlI3* → AlI2* + I*", "face": "Al₃Ta(110)", "about": "Part of a network of reactions for the thermal atomic layer deposition of Al3Ta on itself. The slab was cut from the crystal at rev-vdW-DF2's lattice (a = 3.846, c = 8.550 Å), and is 8.1 Å thick, with its lowest 57% of atoms held and Al outermost. In rev-vdW-DF2 it had the lowest surface energy of 23 endings of 9 low-index faces that aren't polar, each in its smallest cell, at chemical potentials midway between those of the film's equilibria with its two neighbouring solids. In rev-vdW-DF2's tests of this slab with Cl, CO and an adatom, a finer k-mesh than the energies' moved an energy of adsorption by up to 0.01 eV (0.7%), a wider cell (where the site was the same) by 0.01 eV (0.6%), and more held layers by 0.04 eV (2.3%), where the percentages are of those energies' mean size.", "method": "Plane-wave PAW DFT in our DFT code. rev-vdW-DF2 made the structures and vibrations, from starts that learned potentials proposed, and r²SCAN+rVV10, optB88-vdW and RPBE are single points on those structures. optB88-vdW is close kin to rev-vdW-DF2, so their agreement shows little, and RPBE has no dispersion, so it binds large fragments too weakly. A star marks what is adsorbed. Each fragment is alone in its cell on a clean face, where a film that grows is crowded and rough. Energies are electronic, with no zero-point energy unless they say so. The slab is Al66Ta18, with its lowest 48 atoms held, in a cell of 1.40 nm² by 25 Å, with a dipole correction. Its k-mesh is 2×2 shifted for structures and 3×3 for energies, which are extrapolated from a Gaussian smearing of 0.2 eV. Each energy had a search for lower electronic states. rev-vdW-DF2's also tested for a magnet, and the other methods have spin only where it found one. Wavenumbers are with the slab held still, so by the reduced mass the stretch of a bond to one of its atoms is too low, by up to about half where that atom is much the lighter. Reactants and products are each at their lowest found, and apart, from runs that aren't among those timed here. For a metal complex that any cycle doses, a whole silane, H2, O2, O3 and N2O, that is only among the forms in which it lands from the gas. Free molecules and solids were relaxed in rev-vdW-DF2 too, in cells and meshes of their own, and each method has one cutoff for them and the slab. Atoms count as bonded within 1.22 times the sum of their covalent radii plus 0.1 Å, and hollows of different stacking aren't told apart.", "search": "The learned potential PET-MAD began 18 scans and 40 guesses with the bonds half made, and refined the lowest, which it also tried at 24 other places. Another learned potential climbed from 32 copies of the lowest tops. DFT tried 3 of the lowest paths, and a lower one may exist. Moves between sites and conformers are taken to be faster than the step. One calculator jumped between all these structures, which is the likely cause of any warning on its trajectory's energy.", "known_errors": ["Against 15 barriers of small molecules on Ru, Rh, Ir and NiAl, derived from measurements (three are those of functionals that match molecular beams, one of them RPBE), the mean absolute error was 0.41 eV (46% of the mean size) in rev-vdW-DF2, 0.50 (55%) in r²SCAN+rVV10, 0.35 (39%) in optB88-vdW and 0.16 (18%) in RPBE. On average rev-vdW-DF2 put the 7 from the gas 0.56 eV (77%) too low, the 5 splittings on the surface 0.29 eV (31%) too low and the 3 recombinations 0.28 eV (22%) too high. In rev-vdW-DF2, 29 differences between them of over 0.2 eV (0.87 on average) were 58% off, and 86% had the right sign. So rev-vdW-DF2 missed our pass mark (0.2 eV and 25%, with differences under 50% off and 85% right in sign). RPBE met it. Trends between faces are barely tested. No measured case had a halogen, a precursor or a large ligand, or was on Mo or a silicide.", "In all 26 whole reactions that were checked against tabulated enthalpies (of metal halides, carbonyls and RuO₄), all four methods put the way from the gaseous precursor to the film too far uphill, by a mean 1.6 to 1.9 eV a molecule (47% to 57% of the mean size). Their spread doesn't show this error, and how it's shared among the steps is unknown.", "A random 162 steps were searched again on PET-MAD alone, about three times as hard and from another seed. In rev-vdW-DF2 its top was over 0.1 eV lower (about 14% of a typical barrier) in 24, and that much higher in 11. Only 10 of the lower ones were converged saddles that lead to the products, and those were at most 0.5 eV lower.", "As a test of the program alone, VASP made r²SCAN+rVV10 single points on the same structures for 1099 steps of smaller fragments without spin. Its barriers differed from our DFT code's by a mean 0.004 eV (0.6% of their mean size), and by at most 0.03."], "outcome": "The top is a saddle that was converged on DFT's forces, with a negative curvature along its mode. DFT relaxations from its two sides gave the structures before and after it. Those could stop at 0.05 eV/Å, so either may be a shelf and no true minimum.", "top_above_the_reactants_eV": {"rev-vdW-DF2": 0.33, "r²SCAN+rVV10": 0.35, "optB88-vdW": 0.28, "RPBE": 0.24, "range": "0.11 eV, 37% of their mean size (0.07 eV without RPBE)"}, "top_above_the_free_molecule_eV": {"rev-vdW-DF2": -2.33, "r²SCAN+rVV10": -2.39, "optB88-vdW": -2.32, "RPBE": -1.33, "range": "1.06 eV, 51% of their mean size (0.07 eV without RPBE)", "signs": "agree"}, "reaction_energy_eV": {"rev-vdW-DF2": 0.26, "r²SCAN+rVV10": 0.28, "optB88-vdW": 0.24, "RPBE": 0.12, "range": "0.16 eV, 71% of their mean size (0.04 eV without RPBE)", "signs": "agree"}, "rates": {"about": "By transition-state theory, at kT/h over the highest in free energy of the top and the two sides, with no tunnelling, diffusion or count of equivalent paths. Where two fragments meet, a constant is per site, and is to be multiplied by both coverages. The adsorbate's atoms vibrate harmonically on a rigid slab, with imaginary modes and those under 50 cm⁻¹ raised to that, which understates the entropy of what is loosely bound.", "°C": [200, 300, 400], "forward": {"rev-vdW-DF2_zero_point_change_to_the_top_eV": 0.0, "rev-vdW-DF2_prefactor_over_the_top_at_300_°C_per_s": "1.7e+12", "log10_rate_constant_per_s": {"rev-vdW-DF2": [8.7, 9.4, 9.8], "r²SCAN+rVV10": [8.5, 9.1, 9.6], "optB88-vdW": [9.3, 9.8, 10.2], "RPBE": [9.7, 10.2, 10.5], "range": [1.2, 1.1, 0.9], "range_without_RPBE": [0.8, 0.7, 0.6]}}, "backward": {"rev-vdW-DF2_zero_point_change_to_the_top_eV": 0.0, "rev-vdW-DF2_prefactor_over_the_top_at_300_°C_per_s": "1.0e+12", "log10_rate_constant_per_s": {"rev-vdW-DF2": [11.3, 11.4, 11.5], "r²SCAN+rVV10": [11.3, 11.4, 11.5], "optB88-vdW": [11.6, 11.7, 11.7], "RPBE": [10.8, 11.0, 11.2], "range": [0.8, 0.7, 0.5], "range_without_RPBE": [0.3, 0.3, 0.2]}}, "from_the_gas": {"about": "Of an ideal gas that is trapped at every collision, and then either leaves or takes this step, on 15 sites a nm².", "collisions_per_site_and_s_at_10_Pa": [4000.0, 3600.0, 3400.0], "log10_chance_per_collision": {"rev-vdW-DF2": [0.0, 0.0, 0.0], "r²SCAN+rVV10": [0.0, 0.0, 0.0], "optB88-vdW": [0.0, 0.0, 0.0], "RPBE": [0.0, 0.0, 0.0], "range": [0.0, 0.0, 0.0], "range_without_RPBE": [0.0, 0.0, 0.0]}}}, "in_rev-vdW-DF2": {"apart": {"AlI3*": "Al to 4 Al and 1 Ta; I to 2 Al; I to 1 Al (×2)", "AlI2*": "Al to 4 Al and 1 Ta; I to 1 Al (×2)", "I*": "I to 2 Al"}, "along_the_path": {"before": {"eV_against_the_top_on_the_structures_mesh": -0.32, "parting_Al1–I2_Å": 2.73, "bonded": "Al to 4 Al and 1 Ta; I to 1 Al (×2); I to 2 Al"}, "top": {"eV_against_the_top_on_the_structures_mesh": 0.0, "parting_Al1–I2_Å": 4.8, "bonded": "Al to 4 Al and 1 Ta; I to 1 Al (×3)"}, "after": {"eV_against_the_top_on_the_structures_mesh": -0.14, "parting_Al1–I2_Å": 6.01, "bonded": "Al to 4 Al and 1 Ta; I to 2 Al; I to 1 Al (×2)"}}, "at_the_top": {"bonds_to_the_slab_Å": {"Al1–Ta(s)": [2.61], "Al1–Al(s)": [2.94, 2.94, 2.95, 2.99], "I2–Al(s)": [2.61], "I3–Al(s)": [2.96], "I4–Al(s)": [2.95]}, "own_bonds_Å": {"Al1–I3": 2.62, "Al1–I4": 2.62}, "bader_charge_e": -1.08, "bader_charges_e": {"Al1": 1.02, "I2": -0.71, "I3": -0.7, "I4": -0.7}, "work_function_eV": {"clean": 4.01, "with_it": 4.49}, "d_band_centre_of_the_bonded_atoms_when_clean_eV": 0.47, "largest_move_of_a_slab_atom_Å": 0.2, "wavenumbers_cm-1": "17i 20 22 27 37 65 71 102 117 123 300 335", "structure_Å": "Al1 0.00 0.00 1.39; I2 4.07 -2.12 2.81; I3 1.26 1.69 2.96; I4 -1.34 -1.63 2.94; Ta(s) 0.02 -0.02 -1.22; Al(s) 1.39 -2.22 -0.05; Al(s) -1.39 2.17 -0.02; Al(s) -1.40 -2.22 0.05; Al(s) 1.43 2.19 0.05; Al(s) 4.09 -2.15 0.20"}}, "run_times": ["a search for a fragment's poses with the learned potential PET-MAD (88 atoms): 657 s on 16 vCPUs (AMD EPYC).", "a search for a step's saddles with the learned potential PET-MAD (88 atoms): 985 s on 16 vCPUs (AMD EPYC).", "rev-vdW-DF2 search for a saddle and its ends in our DFT code, with the learned potential PET-MAD choosing the steps, 2 runs (88 atoms): 1,495 to 2,594 s each on 16 vCPUs (Intel Xeon).", "rev-vdW-DF2 relaxation of a slab in our DFT code (84 atoms): 35 s on 16 vCPUs (AMD EPYC).", "rev-vdW-DF2 single point on a slab in our DFT code, with a search for lower electronic states, 3 runs (84 to 88 atoms): 18 to 240 s each on 16 vCPUs (AMD EPYC).", "r²SCAN+rVV10 single point on a slab in our DFT code, with a search for lower electronic states, 2 runs (84 to 88 atoms): 126 to 527 s each on 16 vCPUs (AMD EPYC, Intel Xeon).", "optB88-vdW single point on a slab in our DFT code, with a search for lower electronic states, 2 runs (84 to 88 atoms): 29 to 49 s each on 16 vCPUs (AMD EPYC).", "RPBE single point on a slab in our DFT code, with a search for lower electronic states, 2 runs (84 to 88 atoms): 28 to 47 s each on 16 vCPUs (AMD EPYC).", "searches for saddles and their ends with a learned potential, and not DFT (88 atoms): 27 s on one shared H100.", "rev-vdW-DF2 force constants of an adsorbate by finite differences in our DFT code (88 atoms): 292 s on 16 vCPUs (AMD EPYC)."]}